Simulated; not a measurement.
{"formula": "Ag3VF8", "space_group": "C222", "property": "band gap and magnetic moments under pressure", "method": {"name": "r²SCAN, from cells of slightly less and more volume with the shape and atoms relaxed, at 0 K", "program": "dft", "known_error": "In our tests of r²SCAN on nine mostly stiff crystals without moments, the gap's dE/d ln V was on average 1.0 eV from the measured one and its dE/dP 7 meV per GPa, though a soft crystal's error per GPa can be many times that, and those tests say nothing of a magnet's slopes."}, "notes": ["The remaining notes are on the crystal's structure and ground state.", "r²SCAN can choose the wrong magnetic order, or give one to a crystal that really has none."], "caution": "Some of these results are doubtful; see the notes after them.", "values": {"gap_slope_with_pressure_meV_per_GPa": null, "gap_slope_with_log_volume_eV": null, "least_direct_gap_slope_with_log_volume_eV": 3.22, "log_moment_slope_with_log_volume": -2.97, "hydrostatic_bulk_modulus_GPa": 15.4}, "structure": {"cell": {"a": 5.492, "b": 10.96, "c": 7.077}, "sites": [["Ag", "2a", 0, 0, 0], ["Ag", "4k", 0.25, 0.25, 0.7611], ["V", "2d", 0, 0, 0.5], ["F", "4g", 0, 0.1918, 0], ["F", "4h", 0, 0.1671, 0.5], ["F", "8l", 0.2275, 0.012, 0.682]], "relaxed_in": "r²SCAN", "starting_structure": "a calculated one from the Alexandria database"}, "ground_state": {"method": "r²SCAN", "program": "dft", "energy_above_hull_meV_per_atom": 83, "band_gap_eV": 0.14, "magnetic_order": "ferrimagnetic", "kind_of_order_is_decided_in_this_method": false}, "notes_on_the_results": {"notes": ["With 1% less and more volume (steps of 0.01 in ln V), and the shape and atoms relaxed, in the same magnetic order, the pressure changes by +0.16 and −0.15 GPa, which is a bulk modulus of 15.4 GPa. Each 1% of volume changes a by 0.93%, b by 0.04% and c by 0.03%.", "The r²SCAN gap changes by −26 meV when squeezed and by +9 meV when stretched. Those make no single slope. The squeezed side alone gives a dE/d ln V of 2.56 eV and the stretched side 0.86, and neither counts as a result.", "The least direct gap changes by −33 meV when squeezed and by +31 meV when stretched, so its dE/d ln V is 3.22 eV and its dE/dP is −208.4 meV per GPa.", "The integral of the spin density's size, which is 0.06 μB per atom, changes by +3.26% when squeezed and by −2.69% when stretched, so d ln m/d ln V is −2.97.", "In this method a strain lowers the structure's energy, so it is mechanically unstable, and these results are for it with its symmetry kept.", "The remaining notes are on the crystal's structure and ground state.", "The magnetic order is undecided, since the lowest states are too close to rank with confidence.", "The gap depends on the order: in r²SCAN and on the same k-points, another state, with opposed spins and no net moment, has a gap that is 0.06 eV wider.", "In r²SCAN, a gap as narrow as this crystal's is often half the real one, or less."]}, "run_times": {"this_property": ["r²SCAN relaxation in a fixed cell, 8 runs (12 atoms, 240 k-points, spin-polarised): from 19 s (2 steps) to 50 s (5 steps) on 16 vCPUs (AMD EPYC), summing to 4.5 min.", "r²SCAN single point with band energies, 3 runs (12 atoms, 240 k-points, bands at 110 k-points, spin-polarised): 19 to 32 s each on 16 vCPUs (AMD EPYC), summing to 81 s.", "Together these used 94 vCPU-minutes."]}}